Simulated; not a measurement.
{"formula": "Pu", "space_group": "P2_1/m", "property": "orbital make-up of the electronic states", "method": {"name": "r²SCAN, with Löwdin's projections of the states", "program": "our DFT code", "known_error": "In our tests on 61 crystals, our DFT code and VASP agreed within 0.05 eV on a centre and 1 point on a share nine times in ten, but another choice of orbitals often changes a share by 10 to 60% of itself, and typically moves a centre by 0.1 eV, or by 0.3 for an early metal's d and 0.7 for a metal's p."}, "notes": ["Our DFT code projects the states on free atoms' orbitals, made orthogonal by Löwdin's method, and our own script averages over energy, so counts and shares are approximate.", "A shell's centre is the mean energy of the middle 80% of its filled states, over all its element's atoms, and its marks are the means around their 10% and 90% points. Its count includes its share of the bonds, so a formally empty shell has one too.", "Energies are from the Fermi level, and states are counted down to −12 eV, or −17 for Pu 6d. A shell may have gaps between its marks, so its centre is a mean and needn't be a level. Weight in a distant band can pull a mark far out, and the centre too.", "In reality the 5f states of Pu are much changed by spin–orbit coupling and by correlation, which are left out, so their figures are only a rough guide.", "Densities of states are of both spins, and are converged to about 5%, except beside narrow peaks and in dips. Those at the Fermi level are averaged over about 0.1 eV, so beside a steep edge they take in its tail.", "The rest of the states lies in shells that aren't named, such as most elements' outer s, or in no orbital, as between the atoms. Most metals' empty p shells aren't projected on, so their neighbours' counts and shares take in part of that weight.", "The d shell of Pu is wide enough to take in part of the neighbours' states, so its weight in the filled states and at the Fermi level can be too high.", "The remaining notes are on the crystal's structure and ground state.", "A partly filled 5f shell has several states in r²SCAN, and a calculation can end in one that is up to 0.1 eV per atom above the lowest, with another gap and another ranking of the magnetic orders. In our tests, r²SCAN's volumes for metals with moments on plutonium ran from 6% too small to 10% too large.", "The ground state's moments on plutonium are the spins alone, without the orbital moments that spin–orbit coupling brings. The real moments on plutonium, and their order, may be quite different, and in many such metals they vanish.", "DFT can miss strong correlation in the 5f bands of plutonium, so the real states at the Fermi level may be quite different.", "r²SCAN can give a metal moments that are too large, or that the real one lacks, and can choose the wrong order."], "caution": "The crystal's structure or ground state is in some doubt; see the notes after the results.", "structure": {"cell": {"a": 6.382, "b": 4.72, "c": 13.307, "beta": 103.68}, "sites": [["Pu", "2e", -0.2218, 0.25, 0.3119], ["Pu", "2e", 0.0333, 0.25, 0.8091], ["Pu", "2e", 0.1542, 0.25, 0.0636], ["Pu", "2e", 0.4084, 0.25, 0.5629], ["Pu", "2e", 0.2774, 0.25, 0.3127], ["Pu", "2e", 0.6514, 0.25, 0.064], ["Pu", "2e", 0.5363, 0.25, 0.8145], ["Pu", "2e", 0.9032, 0.25, 0.5597]], "relaxed_in": "r²SCAN", "starting_structure": "a measured one from the Crystallography Open Database"}, "values": {"filled_shells": {"Pu 6d": {"electrons_per_atom": 2.1, "centre_eV": -1.58, "lower_mark_eV": -2.6, "upper_mark_eV": -0.5}, "Pu 5f": {"electrons_per_atom": 5.3, "centre_eV": -1.07, "lower_mark_eV": -1.8, "upper_mark_eV": -0.4}}, "states_at_the_fermi_level_per_eV_per_atom": 1.92, "mean_states_per_eV_per_atom_in_ranges_from_the_fermi_level": {"−1.5 to 0 eV": 3.56, "−0.3 to 0 eV": 1.82, "0 to 0.3 eV": 2.1, "0 to 1.5 eV": 1.84}, "shares_at_the_fermi_level_percent": {"Pu 5f": 71, "Pu 6d": 23, "the rest": 7}, "states_at_the_fermi_level_per_eV_per_atom_of_its_element": {"Pu 6d": 0.43, "Pu 5f": 1.36}}, "ground_state": {"method": "r²SCAN", "program": "our DFT code", "energy_above_hull_meV_per_atom": 0, "magnetic_order": "antiferromagnetic"}, "notes_on_the_results": {"notes": ["Within 1.5 eV of the Fermi level the density of states, per eV and atom and averaged over about 0.1 eV, is highest (5.31) at −0.95 eV. It stays above half of that from −1.83 to −0.53 eV, which reaches beyond those 1.5 eV. Within 1.5 eV of the Fermi level it is lowest (1.38) at +1.05 eV.", "The remaining notes are on the crystal's structure and ground state.", "The crystal's relaxation moved far from the starting structure.", "Its volume ends 21% larger and its cell's c ends 21% longer than in the measured structure from which it began, which is beyond the usual error.", "The crystal's structure is within 0.1 Å of space group I4/mmm."]}, "run_times": {"this_property": ["Our DFT code, r²SCAN single point with density of states (16 atoms, 144 k-points, 770-point k-mesh for the density of states, spin-polarised): 21 min on 16 vCPUs (AMD EPYC)."]}}